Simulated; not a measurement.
{"formula": "Pd8Ge2Si", "space_group": "C2/m", "property": "Bader charges", "method": {"name": "r²SCAN, with Bader's analysis of the density", "program": "our DFT code", "known_error": "In our tests on over 100 crystals, our DFT code's and VASP's mean charges of an element differed by 0.01 e in the median, and by about 0.3 e at most, in perchlorates, where our DFT code's match a calculation with all the electrons."}, "notes": ["Sites are numbered by element in the order of the structure's list, and are given only where an element's atoms differ by 0.05 e or more.", "A Bader charge is not an oxidation state: in a salt it's usually smaller, and in an alloy it also counts how the atoms share the space.", "Our own script averages the atoms' charges, and gives any maximum of the density on a bond between two like atoms of a non-metal or metalloid to those atoms.", "Electrons between the atoms, as in an electride, count as an atom's unless the density has a maximum there."], "structure": {"cell": {"a": 14.801, "b": 4.094, "c": 5.676, "beta": 107.96}, "sites": [["Pd", "4i", 0.0936, 0, 0.4399], ["Pd", "4i", 0.1605, 0, 0.9669], ["Pd", "4i", 0.2942, 0, 0.694], ["Pd", "4i", 0.4749, 0, 0.2179], ["Ge", "4i", 0.3212, 0, 0.2969], ["Si", "2a", 0, 0, 0]], "relaxed_in": "r²SCAN", "starting_structure": "a calculated one from the Alexandria database"}, "values": {"mean_charges_e": {"Pd": -0.24, "Ge": 0.5, "Si": 0.93}, "charges_of_unlike_sites_e": {"Pd1": -0.23, "Pd2": -0.3, "Pd3": -0.15, "Pd4": -0.29}, "mean_basin_volumes_Å3": {"Pd": 16.1, "Ge": 12.4, "Si": 10.3}}, "ground_state": {"method": "r²SCAN", "program": "our DFT code", "energy_above_hull_meV_per_atom": 27, "magnetic_order": "none"}, "run_times": {"this_property": ["Our DFT code, r²SCAN single point with Bader charges (11 atoms, 576 k-points): 20 s on 16 vCPUs (AMD EPYC)."]}}